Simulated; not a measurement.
{"formula": "CaSc2Mg", "space_group": "P4mm", "property": "optical response and colour of a metal", "method": {"name": "r²SCAN", "program": "our DFT code", "known_error": "In our tests on 21 metals, its reflectance near 633 nm missed the measured one by 4 percentage points in the median, but by 19 to 28 in copper, TiN and AuAl₂, and in an earlier test by 38 in VN."}, "notes": ["The spectrum is that of independent particles, without local fields or spin–orbit coupling. The free electrons' damping isn't calculated, but taken as 0.1 eV. The transitions between bands are smeared by 0.1 eV, and their lifetimes, which would smooth peaks and dips, are left out.", "A reflectance is a flat surface's at normal incidence, and the colour is that of its mirror reflection in daylight. They and ε are means over polarisations. The film is free-standing and has that mean ε, and the sunlight is AM1.5G. The sphere is far smaller than the wavelength, and a value for a range is a mean over photon energy.", "These are the figures of the magnetic order that is given, and can change much with that order. The plasma energy and colour can be far off if the moments are false.", "The lowest plasmon is taken as the first energy at which ε₁ rises through zero with an ε₂ under 2, or under 5 if that zero is sharp. The strongest peak of energy loss can lie far higher. Over 8 eV ε₁ often grazes zero, so the plasmon can be many eV wide, and another zero could have counted. Its energy hasn't been tested against measurement.", "The remaining notes are on the crystal's structure and ground state.", "r²SCAN can give a metal moments that are too large, or that the real one lacks, and can choose the wrong order."], "caution": "The crystal's structure or ground state is in some doubt; see the notes after the results.", "structure": {"cell": {"a": 3.494, "c": 9.142}, "sites": [["Ca", "1a", 0, 0, 0], ["Sc", "1a", 0, 0, 0.481], ["Sc", "1b", 0.5, 0.5, 0.704], ["Mg", "1b", 0.5, 0.5, 0.2642]], "relaxed_in": "r²SCAN", "starting_structure": "a calculated one from the Alexandria database"}, "values": {"unscreened_plasma_energy_of_free_electrons_eV": 2.62, "least_unscreened_plasma_energy_over_polarisations_eV": 2.01, "polarisation_of_plasmon_and_onset": "across c", "lowest_plasmon_eV": 11.19, "interband_onset_eV": null, "reflectance_percent": {"450 nm": 54, "550 nm": 59, "633 nm": 60, "650 nm": 60}, "permittivity_at_633_nm": {"ε1": -6.4, "ε2": 16}, "interband_ε2": {"0.5 eV": 62, "0.75 eV": 44, "1 eV": 26, "1.25 eV": 24, "1.5 eV": 21, "2 eV": 15, "3 eV": 6.5, "5 eV": 4.0}, "plasmonic_quality_−ε1/ε2_at_633_nm": 0.41, "colour_CIELAB": {"L*": 81, "a*": -1, "b*": 3, "C*": 3}, "sunlight_absorbed_by_an_opaque_piece_percent": 40, "daylight_through_a_10_nm_film_percent": 32, "width_of_hyperbolic_range_eV": 0.0, "absorption_of_a_small_sphere_in_water_um2_per_um3": {"400 to 700 nm": 28, "700 to 1350 nm": 6.4}, "mean_interband_ε2_from_800_to_2500_nm": 33}, "ground_state": {"method": "r²SCAN", "program": "our DFT code", "energy_above_hull_meV_per_atom": 102, "magnetic_order": "ferromagnetic", "kind_of_order_is_decided_in_this_method": false}, "repeats": [{"of": "a metal's optical spectrum", "report": ["Where the record gives no value, any figure that this repeat has for it isn't a value either.", "Optical spectrum by independent particles, in VASP with r²SCAN, on the structure that r²SCAN relaxed in our DFT code, without local fields or spin–orbit coupling. It takes from our DFT code what the highest bands add to ε₁. The free electrons' damping isn't calculated, but taken as 0.1 eV. VASP smears the transitions by 0.25 eV, against 0.1 in our DFT code, so more of the lowest ones' absorption can show at 0.5 eV.", "The free electrons' plasma energy is 2.53 eV (2.8 across c and 1.9 along c). The plasmon is given for light polarised across c, where the crystal conducts best. With the other transitions, the lowest plasmon lies at 11.19 eV, where that polarisation's ε₁ rises through zero and ε₂, with the free electrons' part, is 0.24.", "The transitions between bands give a mean ε₂ of 66 at 0.5 eV, 31 at 1 eV, 15 at 2 eV, 6.4 at 3 eV and 4.2 at 5 eV. Up to 8 eV, it has a peak of 4.8 at 5.7 eV. For light polarised across c, their ε₂ is already over 1 at 0.3 eV, the lowest energy that is looked at, so no onset is given. A clear window, in which it stays under 1 just above the plasmon, is looked for only where the plasmon lies under 5 eV.", "At 633 nm (1.96 eV) the mean ε is −6.1 + 16i, so that −ε₁/ε₂ is 0.39, and a flat surface reflects 59%, as a mean over polarisations. By axis it reflects 61% across c and 56% along c, a contrast of 4 points by the unrounded values.", "It reflects 55% at 450 nm, 59% at 550 nm and 59% at 650 nm. In daylight that is a lightness L* of 81, with a* = −1 (red is positive and green negative) and b* = 3 (yellow is positive and blue negative), for a chroma of 3.", "An opaque piece absorbs 40% of sunlight (AM1.5G), and a free film 10 nm thick, with its ε averaged over directions, would pass 32% of daylight.", "A sphere of it in water, far smaller than the wavelength, has a cross-section for absorption, in μm² for each μm³, of 28 from 400 to 700 nm and 6.2 from 700 to 1350 nm, as means over photon energy. Between 0.5 and 5 eV its most prominent peak is at 4.24 eV, where it is 93 and ε is −2.1 + 3.0i for the polarisation that absorbs most. The sphere's plasmon needs ε₁ near −3.5 and a small ε₂.", "From 800 to 2500 nm the transitions between bands give a mean ε₂ of 35. Within that range their ε₂ is 66 at 0.5 eV, 45 at 0.75 eV, 31 at 1 eV, 24 at 1.25 eV and 21 at 1.5 eV.", "From 4.91 eV to 5.61 eV, ε₁ is negative for one polarisation and positive for another, and that is the widest of several such stretches. But to count as hyperbolic it has to be larger in size than ε₂ in both, and no such range is 0.05 eV wide. Within that stretch it comes nearest at 5.30 eV, where ε is −1.1 + 4.5i across c and 0.53 + 4.1i along c.", "These values are from the mean of the spectra on several k-meshes, whose plasma energies are 2.5, 2.5 and 2.5 eV."]}], "notes_on_the_results": {"notes": ["The free electrons' plasma energy is 2.62 eV (2.9 across c and 2.0 along c). The plasmon is given for light polarised across c, where the crystal conducts best. With the transitions between bands, the lowest plasmon lies at 11.19 eV, where that polarisation's ε₁ rises through zero and ε₂, with the free electrons' part, is 0.24.", "Up to 8 eV, the mean ε₂ of the transitions between bands has a local peak of 5.3 at 5.7 eV. For light polarised across c, the ε₂ of the transitions between bands is already over 1 at 0.3 eV, the lowest energy that is looked at, so no onset is given. A clear window, in which it stays under 1 just above the plasmon, is looked for only where the plasmon lies under 5 eV.", "At 633 nm, depending on the polarisation, it reflects 61% across c and 56% along c, a contrast of 5 points.", "Between 0.5 and 5 eV, a small sphere of it in water absorbs with its most prominent peak at 4.28 eV, where its cross-section for each volume is 104 μm² per μm³ and ε is −2.1 + 2.5i for the polarisation that absorbs most. The sphere's plasmon needs ε₁ near −3.5 and a small ε₂.", "From 5.00 eV to 5.69 eV, ε₁ is negative for one polarisation and positive for another, and that is the widest of several such stretches. But to count as hyperbolic it has to be larger in size than ε₂ in both, and no such range is 0.05 eV wide. Within that stretch it comes nearest at 5.16 eV, where ε is −0.98 + 4.7i across c and 0.74 + 3.6i along c.", "The remaining notes are on the crystal's structure and ground state.", "The magnetic order is undecided, since the lowest states are too close to rank with confidence."]}, "run_times": {"this_property": ["Our DFT code, r²SCAN single point with independent-particle optics (4 atoms, 1,936 k-points, 484-point k-mesh for the optics, 70 bands, k·p interpolation between the k-points, spin-polarised): 2.1 min on 4 vCPUs (Intel Xeon)."]}}